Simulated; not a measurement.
{"series": "H₂ splitting across the bonds of amorphous GeSe", "what_changes": "the bond", "about": "These values are gathered from the members' own records, and the series may have further members that aren't given here. A pair of members is compared in the methods that have both. The methods disagree on it if two put it in opposite orders, each by more than any stated margin, and it's otherwise too close to tell if one is within that margin. Signs are counted likewise. A percentage is null where the mean size is within the margin. Agreement between methods doesn't show that they're right.", "quantities": [{"quantity": "the lowest top over the free gas, in eV", "methods_and_checks": ["Plane-wave PAW DFT in VASP 6.6.1, at Γ, in periodic amorphous cells with no surface, which a learned potential quenched or annealed and DFT relaxed. The learned potential PET-MAD searched the bonds, and r²SCAN+rVV10 repeated a few. The other methods are single points at its structures. A molecule H–Y splits across a bond M–X, to give M–Y and X–H. It reacts, with no second one to help it, and energies have no zero-point term. A top is a path's highest saddle, and its barrier counts from the lowest minimum found before it, inside the film. A lowest value is among the few bonds that DFT repeated, and a typical one is a mean over about three near the potential's median. Energies over the free gas include the strain of making room in a cell of fixed volume, which a surface would spare, and which can outweigh the bonds' own energies in a dense film or for a large molecule. At a metal, Y usually ends among several cations, of which M is only one and needn't be the nearest, so a film's different bonds can give much the same products. In a silicate X may have no second Si, so that the reaction there cuts no bridge between two Si. These reactions missed our thin check against measurements: the lowest energies of reaction were about 1.1 eV (530%) too low, the measured ones lay between our lowest and typical ones, and one of three orders was wrong. In small molecules all four functionals put such tops about 0.2 eV (15%) under CCSD(T)'s, so their agreement doesn't bound the error. A typical value is also unsure by about 0.2 eV (11 to 27%), from the choice of bonds. In films with a metal, a harder search moved values by up to 0.4 eV (about half their size), and a large molecule's typical ones by far more."], "members": [{"member": "Ge–Ge", "r²SCAN+rVV10": 0.86, "r²SCAN": 0.96, "rev-vdW-DF2": 0.76, "PBE0-D3(BJ)": 0.55}, {"member": "Ge–Se", "note": "The path's stretches weren't all joined by saddles' own descents, so it may have a further hump.", "r²SCAN+rVV10": 0.85, "r²SCAN": 0.93, "rev-vdW-DF2": 0.91, "PBE0-D3(BJ)": 0.93}], "agreement": {"margin": 0.1, "all methods": {"on_each_member's_sign": {"agree": 2, "disagree": 0}, "on_each_pair's_order": {"agree": 0, "disagree": 0, "too_close_to_tell": 1}}, "r²SCAN against r²SCAN+rVV10": {"on_each_member's_sign": {"agree": 2, "disagree": 0}, "on_each_pair's_order": {"agree": 0, "disagree": 0, "too_close_to_tell": 1}, "mean_difference": 0.09, "mean_absolute_difference_as_percent_of_the_mean_size": 10.5, "mean_absolute_difference_in_changes_between_members_as_percent_of_their_mean_size": null}, "rev-vdW-DF2 against r²SCAN+rVV10": {"on_each_member's_sign": {"agree": 2, "disagree": 0}, "on_each_pair's_order": {"agree": 0, "disagree": 0, "too_close_to_tell": 1}, "mean_difference": -0.02, "mean_absolute_difference_as_percent_of_the_mean_size": 9.4, "mean_absolute_difference_in_changes_between_members_as_percent_of_their_mean_size": null}, "PBE0-D3(BJ) against r²SCAN+rVV10": {"on_each_member's_sign": {"agree": 2, "disagree": 0}, "on_each_pair's_order": {"agree": 0, "disagree": 0, "too_close_to_tell": 1}, "mean_difference": -0.115, "mean_absolute_difference_as_percent_of_the_mean_size": 22.8, "mean_absolute_difference_in_changes_between_members_as_percent_of_their_mean_size": null}}}, {"quantity": "the barrier at the bond with the lowest top, in eV", "methods_and_checks": ["Plane-wave PAW DFT in VASP 6.6.1, at Γ, in periodic amorphous cells with no surface, which a learned potential quenched or annealed and DFT relaxed. The learned potential PET-MAD searched the bonds, and r²SCAN+rVV10 repeated a few. The other methods are single points at its structures. A molecule H–Y splits across a bond M–X, to give M–Y and X–H. It reacts, with no second one to help it, and energies have no zero-point term. A top is a path's highest saddle, and its barrier counts from the lowest minimum found before it, inside the film. A lowest value is among the few bonds that DFT repeated, and a typical one is a mean over about three near the potential's median. Energies over the free gas include the strain of making room in a cell of fixed volume, which a surface would spare, and which can outweigh the bonds' own energies in a dense film or for a large molecule. At a metal, Y usually ends among several cations, of which M is only one and needn't be the nearest, so a film's different bonds can give much the same products. In a silicate X may have no second Si, so that the reaction there cuts no bridge between two Si. These reactions missed our thin check against measurements: the lowest energies of reaction were about 1.1 eV (530%) too low, the measured ones lay between our lowest and typical ones, and one of three orders was wrong. In small molecules all four functionals put such tops about 0.2 eV (15%) under CCSD(T)'s, so their agreement doesn't bound the error. A typical value is also unsure by about 0.2 eV (11 to 27%), from the choice of bonds. In films with a metal, a harder search moved values by up to 0.4 eV (about half their size), and a large molecule's typical ones by far more."], "members": [{"member": "Ge–Ge", "r²SCAN+rVV10": 0.41, "r²SCAN": 0.41, "rev-vdW-DF2": 0.31, "PBE0-D3(BJ)": 0.22}, {"member": "Ge–Se", "note": "The path's stretches weren't all joined by saddles' own descents, so it may have a further hump.", "r²SCAN+rVV10": 0.83, "r²SCAN": 0.82, "rev-vdW-DF2": 0.87, "PBE0-D3(BJ)": 0.99}], "agreement": {"margin": 0.1, "all methods": {"on_each_member's_sign": {"agree": 2, "disagree": 0}, "on_each_pair's_order": {"agree": 1, "disagree": 0}}, "r²SCAN against r²SCAN+rVV10": {"on_each_member's_sign": {"agree": 2, "disagree": 0}, "on_each_pair's_order": {"agree": 1, "disagree": 0}, "mean_difference": -0.005, "mean_absolute_difference_as_percent_of_the_mean_size": 0.8, "mean_absolute_difference_in_changes_between_members_as_percent_of_their_mean_size": 2.4}, "rev-vdW-DF2 against r²SCAN+rVV10": {"on_each_member's_sign": {"agree": 2, "disagree": 0}, "on_each_pair's_order": {"agree": 1, "disagree": 0}, "mean_difference": -0.03, "mean_absolute_difference_as_percent_of_the_mean_size": 11.3, "mean_absolute_difference_in_changes_between_members_as_percent_of_their_mean_size": 33.3}, "PBE0-D3(BJ) against r²SCAN+rVV10": {"on_each_member's_sign": {"agree": 2, "disagree": 0}, "on_each_pair's_order": {"agree": 1, "disagree": 0}, "mean_difference": -0.015, "mean_absolute_difference_as_percent_of_the_mean_size": 28.2, "mean_absolute_difference_in_changes_between_members_as_percent_of_their_mean_size": 83.3}}}, {"quantity": "the lowest energy of reaction, in eV", "methods_and_checks": ["Plane-wave PAW DFT in VASP 6.6.1, at Γ, in periodic amorphous cells with no surface, which a learned potential quenched or annealed and DFT relaxed. The learned potential PET-MAD searched the bonds, and r²SCAN+rVV10 repeated a few. The other methods are single points at its structures. A molecule H–Y splits across a bond M–X, to give M–Y and X–H. It reacts, with no second one to help it, and energies have no zero-point term. A top is a path's highest saddle, and its barrier counts from the lowest minimum found before it, inside the film. A lowest value is among the few bonds that DFT repeated, and a typical one is a mean over about three near the potential's median. Energies over the free gas include the strain of making room in a cell of fixed volume, which a surface would spare, and which can outweigh the bonds' own energies in a dense film or for a large molecule. At a metal, Y usually ends among several cations, of which M is only one and needn't be the nearest, so a film's different bonds can give much the same products. In a silicate X may have no second Si, so that the reaction there cuts no bridge between two Si. These reactions missed our thin check against measurements: the lowest energies of reaction were about 1.1 eV (530%) too low, the measured ones lay between our lowest and typical ones, and one of three orders was wrong. In small molecules all four functionals put such tops about 0.2 eV (15%) under CCSD(T)'s, so their agreement doesn't bound the error. A typical value is also unsure by about 0.2 eV (11 to 27%), from the choice of bonds. In films with a metal, a harder search moved values by up to 0.4 eV (about half their size), and a large molecule's typical ones by far more."], "members": [{"member": "Ge–Ge", "r²SCAN+rVV10": 0.21, "r²SCAN": 0.3, "rev-vdW-DF2": 0.4, "PBE0-D3(BJ)": 0.09}, {"member": "Ge–Se", "r²SCAN+rVV10": 0.09, "r²SCAN": 0.18, "rev-vdW-DF2": 0.22, "PBE0-D3(BJ)": 0.05}], "agreement": {"margin": 0.1, "all methods": {"on_each_member's_sign": {"agree": 0, "disagree": 0, "too_close_to_tell": 2}, "on_each_pair's_order": {"agree": 0, "disagree": 0, "too_close_to_tell": 1}}, "r²SCAN against r²SCAN+rVV10": {"on_each_member's_sign": {"agree": 1, "disagree": 0, "too_close_to_tell": 1}, "on_each_pair's_order": {"agree": 1, "disagree": 0}, "mean_difference": 0.09, "mean_absolute_difference_as_percent_of_the_mean_size": 60.0, "mean_absolute_difference_in_changes_between_members_as_percent_of_their_mean_size": 0.0}, "rev-vdW-DF2 against r²SCAN+rVV10": {"on_each_member's_sign": {"agree": 1, "disagree": 0, "too_close_to_tell": 1}, "on_each_pair's_order": {"agree": 1, "disagree": 0}, "mean_difference": 0.16, "mean_absolute_difference_as_percent_of_the_mean_size": 106.7, "mean_absolute_difference_in_changes_between_members_as_percent_of_their_mean_size": 50.0}, "PBE0-D3(BJ) against r²SCAN+rVV10": {"on_each_member's_sign": {"agree": 0, "disagree": 0, "too_close_to_tell": 2}, "on_each_pair's_order": {"agree": 0, "disagree": 0, "too_close_to_tell": 1}, "mean_difference": -0.08, "mean_absolute_difference_as_percent_of_the_mean_size": 53.3, "mean_absolute_difference_in_changes_between_members_as_percent_of_their_mean_size": 66.7}}}, {"quantity": "a typical top over the free gas, in eV", "methods_and_checks": ["Plane-wave PAW DFT in VASP 6.6.1, at Γ, in periodic amorphous cells with no surface, which a learned potential quenched or annealed and DFT relaxed. The learned potential PET-MAD searched the bonds, and r²SCAN+rVV10 repeated a few. The other methods are single points at its structures. A molecule H–Y splits across a bond M–X, to give M–Y and X–H. It reacts, with no second one to help it, and energies have no zero-point term. A top is a path's highest saddle, and its barrier counts from the lowest minimum found before it, inside the film. A lowest value is among the few bonds that DFT repeated, and a typical one is a mean over about three near the potential's median. Energies over the free gas include the strain of making room in a cell of fixed volume, which a surface would spare, and which can outweigh the bonds' own energies in a dense film or for a large molecule. At a metal, Y usually ends among several cations, of which M is only one and needn't be the nearest, so a film's different bonds can give much the same products. In a silicate X may have no second Si, so that the reaction there cuts no bridge between two Si. These reactions missed our thin check against measurements: the lowest energies of reaction were about 1.1 eV (530%) too low, the measured ones lay between our lowest and typical ones, and one of three orders was wrong. In small molecules all four functionals put such tops about 0.2 eV (15%) under CCSD(T)'s, so their agreement doesn't bound the error. A typical value is also unsure by about 0.2 eV (11 to 27%), from the choice of bonds. In films with a metal, a harder search moved values by up to 0.4 eV (about half their size), and a large molecule's typical ones by far more."], "members": [{"member": "Ge–Ge", "note": "It's over 3 bonds. The potential found a path of this reaction's own at only 9 of 24 random bonds. A doubt at one of them: With the gas taken from the path's start, the film relaxes to a form 0.81 eV over its first, so energies over the bare film may be too high by as much, and the barrier off by as much. The path's stretches weren't all joined by saddles' own descents, so it may have a further hump.", "r²SCAN+rVV10": 1.37, "r²SCAN": 1.47, "rev-vdW-DF2": 1.2, "PBE0-D3(BJ)": 1.42}, {"member": "Ge–Se", "note": "It's over 3 bonds. The potential found a path of this reaction's own at only 11 of 24 random bonds. M and X stay bonded at 1 of them. A doubt at one of them: With the gas taken from the path's start, the film relaxes to a form 0.46 eV over its first, so energies over the bare film may be too high by as much, and the barrier off by as much.", "r²SCAN+rVV10": 1.86, "r²SCAN": 1.96, "rev-vdW-DF2": 1.77, "PBE0-D3(BJ)": 1.87}], "agreement": {"margin": 0.1, "all methods": {"on_each_member's_sign": {"agree": 2, "disagree": 0}, "on_each_pair's_order": {"agree": 1, "disagree": 0}}, "r²SCAN against r²SCAN+rVV10": {"on_each_member's_sign": {"agree": 2, "disagree": 0}, "on_each_pair's_order": {"agree": 1, "disagree": 0}, "mean_difference": 0.1, "mean_absolute_difference_as_percent_of_the_mean_size": 6.2, "mean_absolute_difference_in_changes_between_members_as_percent_of_their_mean_size": 0.0}, "rev-vdW-DF2 against r²SCAN+rVV10": {"on_each_member's_sign": {"agree": 2, "disagree": 0}, "on_each_pair's_order": {"agree": 1, "disagree": 0}, "mean_difference": -0.13, "mean_absolute_difference_as_percent_of_the_mean_size": 8.0, "mean_absolute_difference_in_changes_between_members_as_percent_of_their_mean_size": 16.3}, "PBE0-D3(BJ) against r²SCAN+rVV10": {"on_each_member's_sign": {"agree": 2, "disagree": 0}, "on_each_pair's_order": {"agree": 1, "disagree": 0}, "mean_difference": 0.03, "mean_absolute_difference_as_percent_of_the_mean_size": 1.9, "mean_absolute_difference_in_changes_between_members_as_percent_of_their_mean_size": 8.2}}}, {"quantity": "a typical barrier, in eV", "methods_and_checks": ["Plane-wave PAW DFT in VASP 6.6.1, at Γ, in periodic amorphous cells with no surface, which a learned potential quenched or annealed and DFT relaxed. The learned potential PET-MAD searched the bonds, and r²SCAN+rVV10 repeated a few. The other methods are single points at its structures. A molecule H–Y splits across a bond M–X, to give M–Y and X–H. It reacts, with no second one to help it, and energies have no zero-point term. A top is a path's highest saddle, and its barrier counts from the lowest minimum found before it, inside the film. A lowest value is among the few bonds that DFT repeated, and a typical one is a mean over about three near the potential's median. Energies over the free gas include the strain of making room in a cell of fixed volume, which a surface would spare, and which can outweigh the bonds' own energies in a dense film or for a large molecule. At a metal, Y usually ends among several cations, of which M is only one and needn't be the nearest, so a film's different bonds can give much the same products. In a silicate X may have no second Si, so that the reaction there cuts no bridge between two Si. These reactions missed our thin check against measurements: the lowest energies of reaction were about 1.1 eV (530%) too low, the measured ones lay between our lowest and typical ones, and one of three orders was wrong. In small molecules all four functionals put such tops about 0.2 eV (15%) under CCSD(T)'s, so their agreement doesn't bound the error. A typical value is also unsure by about 0.2 eV (11 to 27%), from the choice of bonds. In films with a metal, a harder search moved values by up to 0.4 eV (about half their size), and a large molecule's typical ones by far more."], "members": [{"member": "Ge–Ge", "note": "It's over 3 bonds. The potential found a path of this reaction's own at only 9 of 24 random bonds. A doubt at one of them: With the gas taken from the path's start, the film relaxes to a form 0.81 eV over its first, so energies over the bare film may be too high by as much, and the barrier off by as much. The path's stretches weren't all joined by saddles' own descents, so it may have a further hump.", "r²SCAN+rVV10": 1.15, "r²SCAN": 1.16, "rev-vdW-DF2": 0.95, "PBE0-D3(BJ)": 1.29}, {"member": "Ge–Se", "note": "It's over 3 bonds. The potential found a path of this reaction's own at only 11 of 24 random bonds. M and X stay bonded at 1 of them. A doubt at one of them: With the gas taken from the path's start, the film relaxes to a form 0.46 eV over its first, so energies over the bare film may be too high by as much, and the barrier off by as much.", "r²SCAN+rVV10": 1.56, "r²SCAN": 1.57, "rev-vdW-DF2": 1.47, "PBE0-D3(BJ)": 1.66}], "agreement": {"margin": 0.1, "all methods": {"on_each_member's_sign": {"agree": 2, "disagree": 0}, "on_each_pair's_order": {"agree": 1, "disagree": 0}}, "r²SCAN against r²SCAN+rVV10": {"on_each_member's_sign": {"agree": 2, "disagree": 0}, "on_each_pair's_order": {"agree": 1, "disagree": 0}, "mean_difference": 0.01, "mean_absolute_difference_as_percent_of_the_mean_size": 0.7, "mean_absolute_difference_in_changes_between_members_as_percent_of_their_mean_size": 0.0}, "rev-vdW-DF2 against r²SCAN+rVV10": {"on_each_member's_sign": {"agree": 2, "disagree": 0}, "on_each_pair's_order": {"agree": 1, "disagree": 0}, "mean_difference": -0.145, "mean_absolute_difference_as_percent_of_the_mean_size": 10.7, "mean_absolute_difference_in_changes_between_members_as_percent_of_their_mean_size": 26.8}, "PBE0-D3(BJ) against r²SCAN+rVV10": {"on_each_member's_sign": {"agree": 2, "disagree": 0}, "on_each_pair's_order": {"agree": 1, "disagree": 0}, "mean_difference": 0.12, "mean_absolute_difference_as_percent_of_the_mean_size": 8.9, "mean_absolute_difference_in_changes_between_members_as_percent_of_their_mean_size": 9.8}}}, {"quantity": "a typical energy of reaction, in eV", "methods_and_checks": ["Plane-wave PAW DFT in VASP 6.6.1, at Γ, in periodic amorphous cells with no surface, which a learned potential quenched or annealed and DFT relaxed. The learned potential PET-MAD searched the bonds, and r²SCAN+rVV10 repeated a few. The other methods are single points at its structures. A molecule H–Y splits across a bond M–X, to give M–Y and X–H. It reacts, with no second one to help it, and energies have no zero-point term. A top is a path's highest saddle, and its barrier counts from the lowest minimum found before it, inside the film. A lowest value is among the few bonds that DFT repeated, and a typical one is a mean over about three near the potential's median. Energies over the free gas include the strain of making room in a cell of fixed volume, which a surface would spare, and which can outweigh the bonds' own energies in a dense film or for a large molecule. At a metal, Y usually ends among several cations, of which M is only one and needn't be the nearest, so a film's different bonds can give much the same products. In a silicate X may have no second Si, so that the reaction there cuts no bridge between two Si. These reactions missed our thin check against measurements: the lowest energies of reaction were about 1.1 eV (530%) too low, the measured ones lay between our lowest and typical ones, and one of three orders was wrong. In small molecules all four functionals put such tops about 0.2 eV (15%) under CCSD(T)'s, so their agreement doesn't bound the error. A typical value is also unsure by about 0.2 eV (11 to 27%), from the choice of bonds. In films with a metal, a harder search moved values by up to 0.4 eV (about half their size), and a large molecule's typical ones by far more."], "members": [{"member": "Ge–Ge", "note": "It's over 3 bonds. The potential found a path of this reaction's own at only 9 of 24 random bonds. A doubt at one of them: With the gas taken from the path's start, the film relaxes to a form 0.81 eV over its first, so energies over the bare film may be too high by as much, and the barrier off by as much.", "r²SCAN+rVV10": 0.63, "r²SCAN": 0.72, "rev-vdW-DF2": 0.65, "PBE0-D3(BJ)": 0.57}, {"member": "Ge–Se", "note": "It's over 3 bonds. The potential found a path of this reaction's own at only 11 of 24 random bonds. M and X stay bonded at 1 of them. A doubt at one of them: With the gas taken from the path's start, the film relaxes to a form 0.46 eV over its first, so energies over the bare film may be too high by as much, and the barrier off by as much.", "r²SCAN+rVV10": 1.19, "r²SCAN": 1.29, "rev-vdW-DF2": 1.2, "PBE0-D3(BJ)": 1.15}], "agreement": {"margin": 0.1, "all methods": {"on_each_member's_sign": {"agree": 2, "disagree": 0}, "on_each_pair's_order": {"agree": 1, "disagree": 0}}, "r²SCAN against r²SCAN+rVV10": {"on_each_member's_sign": {"agree": 2, "disagree": 0}, "on_each_pair's_order": {"agree": 1, "disagree": 0}, "mean_difference": 0.095, "mean_absolute_difference_as_percent_of_the_mean_size": 10.4, "mean_absolute_difference_in_changes_between_members_as_percent_of_their_mean_size": 1.8}, "rev-vdW-DF2 against r²SCAN+rVV10": {"on_each_member's_sign": {"agree": 2, "disagree": 0}, "on_each_pair's_order": {"agree": 1, "disagree": 0}, "mean_difference": 0.015, "mean_absolute_difference_as_percent_of_the_mean_size": 1.6, "mean_absolute_difference_in_changes_between_members_as_percent_of_their_mean_size": 1.8}, "PBE0-D3(BJ) against r²SCAN+rVV10": {"on_each_member's_sign": {"agree": 2, "disagree": 0}, "on_each_pair's_order": {"agree": 1, "disagree": 0}, "mean_difference": -0.05, "mean_absolute_difference_as_percent_of_the_mean_size": 5.5, "mean_absolute_difference_in_changes_between_members_as_percent_of_their_mean_size": 3.6}}}]}